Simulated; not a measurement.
{"formula": "Rb2SnP2", "space_group": "Ibam", "property": "electric field gradients and quadrupole couplings", "method": {"name": "r²SCAN+rVV10", "program": "dft", "known_error": "In our tests on 74 crystals, 83 quadrupole couplings of various elements lay typically 10% from the measured ones, and within 25% four times in five, though small ones can be far off."}, "notes": ["The gradients are for atoms at rest. Vzz is the tensor's principal value of largest size. A coupling is the size of eQVzz/h, for the isotope's tabulated quadrupole moment Q (Stone, IAEA, INDC(NDS)-0833, 2021).", "Spin–orbit coupling is left out, which can move the gradients at and beside Sn. In our tests it moved some heavy elements' by next to nothing, and Bi's in Bi₂Se₃ by over half.", "The remaining notes are on the crystal's structure and ground state.", "The gap in r²SCAN+rVV10 is typically 20 to 30% too narrow, by our tests."], "caution": "Some of these results are doubtful; see the notes after them.", "values": {"sites": {"Rb": {"Vzz_1e21_V_per_m2": 4.77, "asymmetry": 0.86, "Vzz_axis": "along c", "isotope": "87Rb", "quadrupole_coupling_size_MHz": 15.4, "highest_NQR_line_MHz": 8.61}, "Sn": {"Vzz_1e21_V_per_m2": -1.78, "asymmetry": 0.05}, "P": {"Vzz_1e21_V_per_m2": -8.19, "asymmetry": 0.69}}}, "structure": {"cell": {"a": 7.301, "b": 13.67, "c": 6.703}, "sites": [["Rb", "8j", 0.1543, 0.3526, 0], ["Sn", "4a", 0, 0, 0.25], ["P", "8j", 0.1804, 0.1008, 0]], "relaxed_in": "r²SCAN+rVV10", "starting_structure": "a calculated one, made by putting other elements into a structure from the Materials Project or the Crystallography Open Database and relaxing it with the learned potential PET-OMat"}, "ground_state": {"method": "r²SCAN+rVV10", "program": "dft", "energy_above_hull_meV_per_atom": 11, "magnetic_order": "none"}, "notes_on_the_results": {"notes": ["Where the asymmetry is near 1, Vzz's sign and axis say little."]}, "run_times": {"this_property": ["r²SCAN+rVV10 single point with electric field gradients (10 atoms, 135 k-points): 40 s on 4 vCPUs (Intel Xeon)."]}}